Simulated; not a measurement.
{"formula": "MgCdO2", "space_group": "I-42d", "property": "effective masses", "method": {"name": "r²SCAN without spin–orbit coupling or phonons, as the bare bands' conductivity masses, averaged over each edge's carriers at 300 K", "program": "The DFT code and BoltzTraP2 26.3.1", "known_error": "We have no test on bands as narrow as its holes', whose masses depend strongly on the functional, and whose real carriers often hop as small polarons, while in our tests the electrons' masses of 12 semiconductors were 8% off HSE06's."}, "notes": ["A carrier's mass is the harmonic mean over directions.", "The distance to the next band is the least at one k-point, among the states within 0.1 eV of the edge.", "The remaining notes are on the crystal's structure and ground state.", "The gap of an oxide of Zn, Cd, In or tetravalent Sn in r²SCAN is often half the real one."], "caution": "The crystal's structure or ground state is in some doubt; see the notes after the results.", "structure": {"cell": {"a": 4.856, "c": 9.39}, "sites": [["Mg", "4a", 0, 0, 0], ["Cd", "4b", 0, 0, 0.5], ["O", "8d", 0.2089, 0.25, 0.125]], "relaxed_in": "r²SCAN", "starting_structure": "a calculated one from the Alexandria database"}, "values": {"electron_mass_mₑ": 0.29, "electron_density_of_states_mass_mₑ": 0.28, "effective_density_of_conduction_states_at_300_K_per_cm3": 3.7e+18, "conduction_bottom_at": "Γ", "distance_to_the_next_conduction_band_eV": 4.17, "hole_mass_mₑ": 3.2, "hole_masses_by_direction_mₑ": {"in the ab plane": 4.3, "along c": 2.2}, "hole_density_of_states_mass_mₑ": 4.1, "effective_density_of_valence_states_at_300_K_per_cm3": 2.1e+20, "valence_top_at": "Γ", "distance_to_the_next_valence_band_eV": 0.09}, "ground_state": {"method": "r²SCAN", "program": "dft", "energy_above_hull_meV_per_atom": 111, "magnetic_order": "none"}, "notes_on_the_results": {"notes": ["The remaining notes are on the crystal's structure and ground state.", "Another structure of this formula, one from OQMD in space group R-3m, lies 53 meV per atom below the crystal."]}, "run_times": {"this_property": ["r²SCAN single point with band energies, 4 runs (8 atoms, 75 k-points): from 7 s (bands at 50 k-points) to 22 s (bands at 232 k-points) on 4 vCPUs (AMD EPYC), summing to 55 s.", "r²SCAN single point with band energies, 2 runs (8 atoms, 75 k-points, bands at 320 k-points): 8 to 10 s each on 16 vCPUs (AMD EPYC).", "BoltzTraP2, band interpolation and Boltzmann transport (8 atoms, 5 bands, 472 irreducible k-points): 18 s on 4 vCPUs (AMD EPYC).", "Together these used 9.7 vCPU-minutes."]}}